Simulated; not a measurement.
{"formula": "Al2(SeO4)3", "space_group": "R-3", "property": "electric field gradients and quadrupole couplings", "method": {"name": "r²SCAN", "program": "dft", "known_error": "In our tests on 74 crystals, 83 quadrupole couplings of various elements lay typically 10% from the measured ones, and within 25% four times in five, though small ones can be far off."}, "notes": ["The gradients are for atoms at rest. Vzz is the tensor's principal value of largest size. A coupling is the size of eQVzz/h, for the isotope's tabulated quadrupole moment Q (Stone, IAEA, INDC(NDS)-0833, 2021). A site's number counts its element's sites in the structure's order.", "The remaining notes are on the crystal's structure and ground state.", "The gap in r²SCAN is typically 20 to 30% too narrow, by our tests."], "caution": "The crystal's structure or ground state is in some doubt; see the notes after the results.", "values": {"sites": {"Al1": {"Vzz_1e21_V_per_m2": -0.25, "asymmetry": 0.0, "Vzz_axis": "along c", "isotope": "27Al", "quadrupole_coupling_size_MHz": 0.888, "highest_NQR_line_MHz": 0.267}, "Al2": {"Vzz_1e21_V_per_m2": 0.09, "asymmetry": 0.0, "Vzz_axis": "along c", "isotope": "27Al", "quadrupole_coupling_size_MHz": 0.317, "highest_NQR_line_MHz": 0.095}, "Se": {"Vzz_1e21_V_per_m2": 3.56, "asymmetry": 0.67}, "O1": {"Vzz_1e21_V_per_m2": 18.1, "asymmetry": 0.11, "isotope": "17O", "quadrupole_coupling_size_MHz": 11.2, "highest_NQR_line_MHz": 3.35}, "O2": {"Vzz_1e21_V_per_m2": 18.2, "asymmetry": 0.25, "isotope": "17O", "quadrupole_coupling_size_MHz": 11.2, "highest_NQR_line_MHz": 3.33}, "O3": {"Vzz_1e21_V_per_m2": 18.5, "asymmetry": 0.12, "isotope": "17O", "quadrupole_coupling_size_MHz": 11.4, "highest_NQR_line_MHz": 3.42}, "O4": {"Vzz_1e21_V_per_m2": 18.0, "asymmetry": 0.13, "isotope": "17O", "quadrupole_coupling_size_MHz": 11.1, "highest_NQR_line_MHz": 3.32}}}, "structure": {"cell": {"a": 8.309, "c": 22.288}, "sites": [["Al", "6c", 0, 0, 0.1422], ["Al", "6c", 0, 0, 0.3514], ["Se", "18f", 0.0024, 0.2871, 0.7489], ["O", "18f", 0.0151, 0.8164, 0.1872], ["O", "18f", 0.0343, 0.1914, 0.0886], ["O", "18f", 0.0895, 0.2149, 0.3998], ["O", "18f", 0.0928, 0.2156, 0.6969]], "relaxed_in": "r²SCAN", "starting_structure": "a calculated one from the Materials Project"}, "ground_state": {"method": "r²SCAN", "program": "dft", "energy_above_hull_meV_per_atom": 0, "magnetic_order": "none"}, "notes_on_the_results": {"notes": ["By Löwdin's projections, Al1's p orbital along the axis of Vzz holds 0.41 electrons, and the two across it 0.41 each on average; Al2's p orbital along the axis of Vzz holds 0.41 electrons, and the two across it 0.41 each on average. These counts move charge from anions to cations, so they compare only between sites with like neighbours, and to about 0.03 electron. In our tests an imbalance of under 0.2 electron followed the gradient poorly.", "The remaining notes are on the crystal's structure and ground state.", "Learned potentials relaxed some other structures of this formula and put them higher, and DFT didn't calculate them, so one may still be lower."]}, "run_times": {"this_property": ["r²SCAN single point with electric field gradients (34 atoms, 98 k-points): 16 s on 16 vCPUs (AMD EPYC).", "r²SCAN single point (34 atoms, 98 k-points): 13 s on 16 vCPUs (AMD EPYC).", "Together these used 7.7 vCPU-minutes."]}}